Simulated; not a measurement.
{"material": "MoS₂ on ZrNBr", "family": "stacked monolayers of unlike semiconductors", "design": {"first": "ZrNBr", "second": "MoS2"}, "what": "The band offsets of one monolayer on another. The barrier for an electron is the second sheet's conduction edge less the first's, and for a hole the first's valence edge less the second's. Where a sheet's two faces are of different elements, the one named last faces the other sheet. A polar sheet's free structure may be given either way up. No sheet's stability was tested. Structures are Cartesian, in Å.", "method": "Each free sheet is relaxed in r²SCAN+rVV10 within its structure type, after a rough relaxation in PBEsol. Its band edges against the vacuum are HSE06's, with r²SCAN's shift by spin–orbit coupling. A slightly strained common cell, relaxed in r²SCAN+rVV10, adds the dipole that joining makes. It stands for a twisted or incommensurate stack, on which the spacing and binding depend. The sheets' mixing of states and screening of each other are left out, as are excitons, and an alloy is one ordered cell. All is in VASP, without spin polarisation.", "check_against_measurements": {"summary": "No barrier for electrons was scored against a measurement in this family. Five between dichalcogenides of Mo, W or Pt were missed by 0.07 eV on average (Baranowski 2017, Li 2021, Catanzaro 2023, Zhao 2024, Zhang 2025). The one that was found for another sheet, from MoS₂ into BN, is converted from two measurements for holes that disagree (Xing 2020, Huberich 2026), and the calculation is 1.3 eV under their mean. The barrier for holes failed its check, mostly through doubtful measurements that it missed by up to 2.8 eV, as from WSe₂ into SnS₂ (Zribi 2019). It was 0.4 to 0.5 eV too small into BN from three dichalcogenides (Ulstrup 2019, Sushko 2020, Magorrian 2022), and 0.4 too large from MoSe₂ into PbI₂ (Xiao 2020). From WS₂ into GaS it is 0.97 eV, against 0.58 for stoichiometric GaS and 0.92 for a sulphur-poor film (Lu 2021). The least change below is a guess from those misses. No binding energy was checked.", "properties": {"barrier for electrons": {"bar": "unchecked", "least_change_taken_as_resolved": "0.6 eV"}}, "failed": {"barrier for holes": "an error in a change of 1.12 eV, against a bar of 0.35 and 1.07 for predicting no change, mostly through three doubtful measurements among nine"}}, "caution": "Some of these results are doubtful; see the notes after them.", "first": {"name": "ZrNBr", "formula": "ZrNBr", "structure_type": "like β-ZrNCl", "edges_against_the_facing_vacuum_eV": {"r2SCAN": {"valence": -6.582, "conduction": -4.626}, "HSE06": {"valence": -6.989, "conduction": -4.391}, "HSE06_with_spin_orbit_shift": {"valence": -6.968, "conduction": -4.389}}, "edges_in_this_cell's_zone": ["0.15 Å⁻¹ from Γ", "K"], "gap_eV": 2.579, "least_direct_gap_eV": 3.064, "vacuum_rise_from_far_to_facing_side_eV": -0.0, "before_relaxing": {"symbols": ["Br", "Zr", "N", "N", "Zr", "Br"], "cell": [[3.62, 0.0, 0.0], [-1.81, 3.135012, 0.0], [0.0, 0.0, 20.678366]], "positions": [[1.81, 1.045004, 7.0], [0.0, 0.0, 9.039183], [-0.0, 2.090008, 9.489183], [0.0, 0.0, 11.189183], [-0.0, 2.090008, 11.639183], [1.81, 1.045004, 13.678366]]}, "relaxed": {"symbols": ["Br", "Zr", "N", "N", "Zr", "Br"], "cell": [[3.643729, 0.0, 0.0], [-1.821864, 3.155562, 0.0], [0.0, 0.0, 20.557215]], "positions": [[1.821864, 1.051854, 7.0], [0.0, -0.0, 8.977796], [0.0, 2.103708, 9.415787], [0.0, -0.0, 11.141428], [0.0, 2.103708, 11.579419], [1.821864, 1.051854, 13.557215]]}}, "second": {"name": "MoS2", "formula": "MoS2", "structure_type": "trigonal prisms, like MoS₂", "edges_against_the_facing_vacuum_eV": {"r2SCAN": {"valence": -6.111, "conduction": -4.344}, "HSE06": {"valence": -6.361, "conduction": -4.207}, "HSE06_with_spin_orbit_shift": {"valence": -6.286, "conduction": -4.212}}, "edges_in_this_cell's_zone": ["K", "K"], "gap_eV": 2.074, "least_direct_gap_eV": 2.074, "vacuum_rise_from_far_to_facing_side_eV": 0.0, "before_relaxing": {"symbols": ["S", "Mo", "S"], "cell": [[3.1571, 0.0, 0.0], [-1.57855, 2.734129, 0.0], [0.0, 0.0, 17.153204]], "positions": [[-0.0, 1.822753, 7.0], [0.0, 0.0, 8.576602], [-0.0, 1.822753, 10.153204]]}, "relaxed": {"symbols": ["S", "Mo", "S"], "cell": [[3.174149, 0.0, 0.0], [-1.587075, 2.748894, 0.0], [0.0, 0.0, 17.111484]], "positions": [[-0.0, 1.832596, 7.0], [-0.0, 0.0, 8.555742], [-0.0, 1.832596, 10.111484]]}}, "alignment": "type II, with electrons in ZrNBr and holes in MoS₂, 1.82 eV apart", "barriers_from_first_into_second_eV": {"electron": 0.258, "hole": -0.764}, "stack": {"principal_strains": [[0.0029, 0.0029], [-0.0029, -0.0029]], "spacing_A": 3.44, "rigid_binding_meV_per_A2": 15.43, "rise_of_second_sheet_by_the_dipole_eV": 0.082, "before_relaxing": {"symbols": ["Br", "Zr", "N", "N", "Zr", "Br", "Br", "Zr", "N", "N", "Zr", "Br", "Br", "Zr", "N", "N", "Zr", "Br", "S", "Mo", "S", "S", "Mo", "S", "S", "Mo", "S", "S", "Mo", "S"], "cell": [[6.329739, 0.0, 0.0], [-3.16487, 5.481714, 0.0], [0.0, 0.0, 27.043699]], "positions": [[1.054956, 1.827239, 7.0], [-0.0, 3.654476, 8.977796], [2.109913, 3.654476, 9.415787], [-0.0, 3.654476, 11.141428], [2.109913, 3.654476, 11.579419], [1.054956, 1.827239, 13.557215], [-2.109913, 3.654477, 7.0], [0.0, 0.0, 8.977796], [2.109913, 0.0, 9.415787], [0.0, 0.0, 11.141428], [2.109913, 0.0, 11.579419], [-2.109913, 3.654477, 13.557215], [4.219826, 1e-06, 7.0], [3.164869, 1.827238, 8.977796], [-1.054957, 1.827238, 9.415787], [3.164869, 1.827238, 11.141428], [-1.054957, 1.827238, 11.579419], [4.219826, 1e-06, 13.557215], [0.31, 1.997238, 20.043699], [-1.272435, 2.910857, 18.487957], [0.31, 1.997238, 16.932215], [3.474869, 1.997238, 20.043699], [1.892434, 2.910857, 18.487957], [3.474869, 1.997238, 16.932215], [-1.272435, 4.738095, 20.043699], [0.31, 0.17, 18.487957], [-1.272435, 4.738095, 16.932215], [1.892434, 4.738095, 20.043699], [3.474869, 0.17, 18.487957], [1.892434, 4.738095, 16.932215]]}, "relaxed": {"symbols": ["Br", "Zr", "N", "N", "Zr", "Br", "Br", "Zr", "N", "N", "Zr", "Br", "Br", "Zr", "N", "N", "Zr", "Br", "S", "Mo", "S", "S", "Mo", "S", "S", "Mo", "S", "S", "Mo", "S"], "cell": [[6.329739, 0.0, 0.0], [-3.16487, 5.481714, 0.0], [0.0, 0.0, 27.108795]], "positions": [[1.055236, 1.827401, 7.0], [0.00026, 3.654671, 8.978236], [2.110127, 3.654677, 9.413366], [0.000213, 3.654565, 11.140304], [2.110562, 3.653701, 11.574275], [1.05936, 1.826337, 13.548042], [-2.109613, 3.654638, 7.000006], [0.000299, 0.000115, 8.978237], [2.11015, 0.000132, 9.413338], [2e-05, -1.2e-05, 11.140291], [2.110707, 0.001203, 11.574537], [-2.110518, 3.653755, 13.553402], [4.220142, 0.000149, 7.000007], [3.165149, 1.827376, 8.977945], [5.275245, 1.8274, 9.41336], [3.165593, 1.827606, 11.138582], [5.27485, 1.827317, 11.57424], [4.217198, 0.002205, 13.551799], [0.30848, 1.996571, 20.108795], [-1.274001, 2.911526, 18.549683], [0.306366, 1.998615, 16.995409], [3.473654, 1.996313, 20.107966], [1.892202, 2.909981, 18.549904], [3.47416, 1.996359, 16.987361], [-1.273342, 4.737551, 20.108254], [0.310088, 0.169747, 18.550219], [-1.270729, 4.740472, 16.989631], [1.891439, 4.737101, 20.108456], [3.475437, 0.169857, 18.549087], [1.894562, 4.736003, 16.991903]]}}, "notes_on_the_results": {"warnings": ["One barrier is too near zero for this method to settle the type of alignment."]}, "run_times": ["r²SCAN+rVV10 relaxation of a free sheet in VASP, on 9×9 k-points (6 atoms): 498 s on 16 vCPUs (Intel Xeon).", "r²SCAN and HSE06 bands of a free sheet in VASP, on 18×18 k-points, 2 runs (3 to 6 atoms): 207 to 741 s each on 16 vCPUs (AMD EPYC, Intel Xeon).", "r²SCAN bands of a free sheet with spin–orbit coupling in VASP, on 36×36 k-points, 2 runs (3 to 6 atoms): 238 to 809 s each on 16 vCPUs (AMD EPYC).", "r²SCAN+rVV10 relaxation of a free sheet in VASP, on 10×10 k-points (3 atoms): 214 s on 16 vCPUs (AMD EPYC).", "r²SCAN+rVV10 search for the stack's spacing in VASP, on 4×4 k-points (30 atoms): 774 s on 16 vCPUs (Intel Xeon).", "r²SCAN+rVV10 relaxation of the stack in VASP, on 4×4 k-points (30 atoms): 867 s on 16 vCPUs (Intel Xeon).", "r²SCAN+rVV10 energy and dipole of the stack in VASP, on 4×4 k-points (30 atoms): 530 s on 16 vCPUs (AMD EPYC).", "r²SCAN+rVV10 energy and dipole of the stack's lower sheet in VASP, on 4×4 k-points (18 atoms): 358 s on 16 vCPUs (AMD EPYC).", "r²SCAN+rVV10 energy and dipole of the stack's upper sheet in VASP, on 4×4 k-points (12 atoms): 341 s on 16 vCPUs (AMD EPYC)."]}